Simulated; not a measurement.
{"formula": "Sc2MgPd4Al", "space_group": "P4/mmm", "property": "surface energy and work function", "of": {"face": "(1 0 1)", "terminations": ["2 Sc, with 2 Pd at 0.92 Å beneath it as cut", "2 Pd, with MgAl at 0.92 Å beneath it as cut"]}, "method": {"name": "r²SCAN on a slab", "program": "dft", "known_error": "In our r²SCAN tests, work functions were 0.2 eV too low on average and up to 0.7 (37 faces of 16 crystals), and five elements' mean surface energies within 21% of measurement; compounds' are untested."}, "notes": ["The surface stress is rough: in our test on one face of a metal, it went from 0.8 to 1.9 N/m with the mesh and the thickness.", "The cut breaks 22.6 Sc–Pd (2.74 to 2.80 Å), 16.9 Pd–Pd (3.09 to 3.30 Å), 8.5 Sc–Al (3.19 to 3.20 Å), 8.5 Sc–Mg (3.19 to 3.20 Å), 5.6 Mg–Pd (2.80 Å) and 5.6 Pd–Al (2.74 Å) bonds per nm², for the two new faces together.", "The slab's two sides differ, so its energy and stress are their means, and any pair of numbers is in the order of the terminations.", "The slab is bare and stoichiometric. A learned potential (PET-OMat) chose its cut and starting positions, from which r²SCAN relaxed it, with its middle held. A reconstruction may have been missed, and no other thickness was tried."], "values": {"mean_surface_energy_J_per_m2": 1.52, "work_function_eV": [2.76, 4.21], "mean_tensile_surface_stress_averaged_over_directions_N_per_m": 2.0, "outer_atoms_move_out_from_slab_middle_A": [{"Sc": -0.08}, {"Pd": -0.32}]}, "structure": {"cell": {"a": 4.531, "c": 6.386}, "sites": [["Sc", "1a", 0, 0, 0], ["Sc", "1d", 0.5, 0.5, 0.5], ["Mg", "1b", 0, 0, 0.5], ["Pd", "4i", 0, 0.5, 0.2416], ["Al", "1c", 0.5, 0.5, 0]], "relaxed_in": "r²SCAN", "starting_structure": "a calculated one from the Open Quantum Materials Database", "slab": {"atoms": 24, "thickness_A": 11.1, "surface_cell": {"a": 4.53, "b": 7.83, "gamma": 90.0}}}, "ground_state": {"method": "r²SCAN", "program": "dft", "energy_above_hull_meV_per_atom": 3, "magnetic_order": "none"}, "notes_on_the_results": {"notes": ["Another cut of this face gives 1.49 J/m², as the mean of its two sides.", "Another cut of this face gives 1.56 J/m²."]}, "run_times": {"this_property": ["The learned potential PET-OMat, first guess at the structure, which DFT may not use (8 atoms): 15 s on 4 vCPUs (AMD EPYC).", "The learned potential PET-OMat, screening and relaxations of candidate slabs, 4 runs (at most 112 atoms): from 24 s (1 face) to 2.6 min (13 faces) on 16 vCPUs (AMD EPYC), summing to 4.1 min.", "r²SCAN relaxation in a fixed cell, 7 runs (cell with vacuum): from 16 s (16 atoms, 64 k-points, 4 steps) to 2.6 min (48 atoms, 20 k-points, 5 steps) on 16 vCPUs, summing to 7.7 min.", "r²SCAN single point, 9 runs: from 8 s (16 atoms, 891 k-points) to 84 s (48 atoms, 42 k-points, cell with vacuum) on 16 vCPUs, summing to 6.5 min.", "r²SCAN single point, 4 runs: from 37 s (8 atoms, 1,584 k-points) to 86 s (8 atoms, 1,512 k-points) on 4 vCPUs (Intel Xeon), summing to 4.4 min.", "Together these used 5.2 vCPU-hours.", "These runs were for 7 cuts of its faces together."]}}